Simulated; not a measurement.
{"formula": "NiP2", "space_group": "C2/c", "property": "the gap in a hybrid that is tuned to an exact condition in this crystal", "method": {"name": "an optimally tuned hybrid, starting from the crystal as relaxed in r²SCAN", "program": "Our DFT code; Quantum ESPRESSO 7.5 and the patched development version 8.0dev_s227 for the tuning; Wannier90 4.0.3", "run_in": "an optimally tuned hybrid", "in_general": "It is a PBE-based variant of Wing et al.'s hybrid (arXiv:2012.03278). Exact exchange has a share 1/ε∞ at long range. At short range it is tuned until removing an electron from a valence Wannier function costs its level's depth. Elements beyond Ni bring spin–orbit coupling. On 16 simple solids' measured cells, ours missed measured gaps by 0.13 eV on average, 0.4 at worst, allowing for omitted zero-point motion. Quantum ESPRESSO gives the energies, Wannier90 the function, pydefect the images' term and our DFT code the bands. Our own scripts find the share and the function's level and spread, and take spin–orbit coupling and off-mesh edges from a simpler hybrid.", "caveats": ["With r²SCAN's permittivity in place of a hybrid's, this version's gaps lay 0.1 eV under the published method's on average in 16 solids, and 0.3 eV under at most."]}, "notes": ["The crystal as relaxed in r²SCAN was calculated, with no atom moved, in a hybrid based on PBE whose share of exact exchange changes smoothly with the distance between electrons, from one value to another, and is half-way at 1.3 Å. That distance, set by a range parameter of 0.2 per bohr, is held fixed. Quantum ESPRESSO and Wannier90 tuned the share, and our DFT code gave the bands."], "caution": "Some of these results are doubtful; see the notes after them.", "structure": {"cell": {"a": 6.472, "b": 5.574, "c": 5.596, "beta": 119.16}, "sites": [["Ni", "4c", 0.25, 0.25, 0], ["P", "8f", 0.1953, 0.115, 0.3332]], "relaxed_in": "r²SCAN", "starting_structure": "a measured one from the Crystallography Open Database"}, "values": {"band_gap_by_the_optimally_tuned_hybrid_in_eV": 0.75, "excess_of_the_least_direct_gap_over_the_band_gap_by_the_optimally_tuned_hybrid_in_eV": 0.05, "tuned_share_of_exact_exchange_at_short_range_in_%": 10.3, "spread_of_the_Wannier_function_that_it's_tuned_on_in_Å²": 1.01}, "notes_on_the_results": {"notes": ["At long range the share is 4.6%, the inverse of the electronic permittivity, which by perturbation theory in r²SCAN is 21.8, the mean of the principal values 18.5, 18.9 and 28.1. One share is a rough description of screening that differs so much by direction.", "The share at short range was tuned on a Wannier function of the topmost isolated valence bands (10 per formula unit). Of the functions nearest to Ni, which make up 60% of the levels near the valence top, it had the highest mean level in a first trial. Its centre is at Ni, and its spread is 1.01 Å². The functions nearest to P make up 40%, and tuning on one of them could move the gap by a few tenths of an eV or more.", "In exact theory, taking an electron out of the highest filled level costs just that level's depth. A solid's bands are too spread out to show whether a hybrid obeys this, so it is asked of the function. In a cell of 54 atoms, with 0.10 eV added for the hole's periodic images, taking the electron out cost 0.26 eV more than the depth at a share of 6%, and 0.02 eV more than the depth at a share of 10%. A straight line through those gives the tuned share, 10.3%. An error of a tenth in the images' term would move that by 0.2 points.", "Band gap in the tuned hybrid, without spin–orbit coupling: 0.75 eV, indirect, from a point near k = (0.45, 0.22, −0.44) to a point near k = (0.5, 0, −0.62). The least direct gap is 0.81 eV, at a point near k = (0.51, 0, −0.6). Here k is in the reciprocal axes of the conventional cell."]}, "run_times": {"this_calculation": ["Our DFT code, r²SCAN DFPT permittivity and Born charges with their ground state (6 atoms, 441 k-points, 441-point k-mesh for the density and further k-points of its own for the field's response): 25 s on 16 vCPUs (AMD EPYC).", "pydefect, image-charge correction: 1 s on 4 vCPUs (AMD EPYC).", "Our DFT code, PBE-based global hybrid single point (6 atoms, 175 k-points): 31 s on 16 vCPUs (AMD EPYC).", "Our DFT code, PBE-based global hybrid single point with band energies (6 atoms, 175 k-points, bands at 10 k-points): 2.0 min on 16 vCPUs (AMD EPYC).", "Our DFT code, range-separated hybrid single point (6 atoms, 175 k-points): 35 s on 16 vCPUs (Intel Xeon)."]}}